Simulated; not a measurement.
{"formula": "CuAuIn2Te4", "space_group": "I-4", "property": "piezoelectric response", "method": {"name": "r²SCAN+rVV10, from the Berry phases and stresses of strained cells, the Born charges and the vibrations at Γ, at 0 K, with the response to a field in r²SCAN", "program": "dft", "known_error": "In our tests of r²SCAN on three crystals like wurtzite, d₃₃ was 2 to 20% from the measured one, and a soft crystal's coefficients, or those whose electrons' and atoms' parts largely cancel, can be much further off."}, "notes": ["The coefficients are the independent ones of one domain, in Voigt's notation, with x along a and y in the plane of a and b. e is for a held strain, and d for a free crystal. Both change sign in the inverted crystal.", "The values leave out spin–orbit coupling.", "The remaining notes are on the crystal's structure and ground state.", "r²SCAN+rVV10 puts Cu's and Ag's filled d levels too high, so such a compound's gap is typically 0.6 to 1.1 eV too narrow, and can close."], "caution": "Some of these results are doubtful; see the notes after them.", "structure": {"cell": {"a": 6.293, "c": 12.62}, "sites": [["Cu", "2a", 0, 0, 0], ["Au", "2c", 0, 0.5, 0.25], ["In", "2b", 0, 0, 0.5], ["In", "2d", 0, 0.5, 0.75], ["Te", "8g", 0.2267, 0.2386, 0.1202]], "relaxed_in": "r²SCAN+rVV10", "starting_structure": "a calculated one from the Open Quantum Materials Database"}, "values": {"largest_longitudinal_e_C_per_m2": null, "largest_longitudinal_d_pC_per_N": null, "largest_shear_d_pC_per_N": null, "size_of_hydrostatic_d_pC_per_N": null, "largest_longitudinal_g_mV_m_per_N": null, "largest_thickness_coupling_k2_percent": null, "largest_shear_thickness_coupling_k2_percent": null, "largest_clamped_film_e31f_C_per_m2": null, "largest_harvesting_figure_GPa": null, "e_C_per_m2": null, "d_pC_per_N": null}, "ground_state": {"method": "r²SCAN+rVV10", "program": "dft", "energy_above_hull_meV_per_atom": 25, "magnetic_order": "none"}, "notes_on_the_results": {"notes": ["Those differ slightly, which adds to the error of any difference between the runs, and can by itself fail a check.", "The numbers that follow are only as calculated, and are too unsure to count as results. In r²SCAN+rVV10 the gap is only 0.09 eV, under our limit of 0.1 eV, below which the response to a field may not be converged.", "Piezoelectric stress coefficients, with x along a and y in the plane of a and b: e₁₄ = 0.05, e₁₅ = 0.04, e₃₁ = 0.03 and e₃₆ = 0.03 C/m². Strain coefficients, for a free crystal, as calculated but too unsure to count: d₁₄ = 2.1, d₁₅ = 1.5, d₃₁ = 1.3 and d₃₆ = 1.3 pC/N.", "Elastic constants, with the atoms free and no field: C₁₁ = 67.0, C₁₂ = 44.7, C₁₃ = 44.9, C₃₃ = 67.0, C₄₄ = 24.5, C₆₆ = 25.4 and C₁₆ = 0.0 GPa.", "The longitudinal e is largest in size along (x, y, z) = (0.73, 0.36, 0.58), at +0.07 C/m². Of that, −0.68 comes from the electrons with the atoms held, and +0.75 from the atoms' shifts.", "A plate's most nearly longitudinal thickness vibration has a coupling k² of under 0.1%, however the plate is cut. A shear thickness vibration's k² is up to 0.1%, with the normal along (x, y, z) = (0.89, 0.46, 0.00). Its motion is along (x, y, z) = (0.00, 0.00, 1.00), with an e of 0.06 C/m² in size and a stiffness at zero field of 24.5 GPa. The static permittivity along that normal is 18.6.", "In a film that its substrate holds in the plane, the transverse coefficient e₃₁,f, which is the charge on its faces for a stretch in the plane, is up to 0.07 C/m² in size, with the film's normal along (x, y, z) = (−0.27, 0.76, 0.59). With that normal, e₃₁,f is +0.07 C/m² for a stretch along (x, y, z) = (0.67, −0.29, 0.68), against +0.05 for one across that. Of the +0.07, −0.54 comes from the electrons with the atoms held, and +0.61 from the atoms' shifts. The harvesting figure e₃₁,f²/ε is under 0.1 GPa.", "The strain coefficients d are too unsure to count one by one, since together they would change by more than a quarter with C₁₁, C₂₂, … C₆₆ each 1 GPa stiffer and the vibrations stiffer by their likely error. Most of that change comes from the vibrations, the lowest of which is at 27 cm⁻¹. The largest longitudinal d is less sensitive, and is 1.5 pC/N in size, with the field along (x, y, z) = (−0.31, 0.76, 0.58). A plate's largest voltage coefficient g is less sensitive, and is 9.5 mV m/N in size, with the field along (x, y, z) = (−0.31, 0.75, 0.59). The largest shear coefficient is less sensitive, and is 3.0 pC/N in size, with the field along c. The crystal isn't polar, so an equal pressure on all sides gives no polarisation.", "No total e here reaches 0.1 C/m², and two programs' values can differ by 0.02 C/m², so e and the figures that follow from it are rough.", "A run warned that its k-mesh is coarse for the Berry phase, since the states at two neighbouring points overlap by only 0.69. So e and the figures that follow from it may be off, by an amount that we haven't tested."]}, "run_times": {"this_property": ["r²SCAN+rVV10 finite-difference Γ-point phonons with their ground state (8 atoms, 144 k-points): 1.7 min on 16 vCPUs (AMD EPYC).", "r²SCAN DFPT permittivity and Born charges with their ground state (8 atoms, 144 k-points, 8×8×8 k-mesh for the density and further k-points of its own for the field's response): 2.5 min on 16 vCPUs (AMD EPYC).", "r²SCAN+rVV10 single point with Berry-phase polarisation (8 atoms, 7×7×7 k-mesh): 3.4 min on 4 vCPUs (AMD EPYC).", "r²SCAN+rVV10 single point with Berry-phase polarisation, 2 runs (8 atoms, 7×7×7 k-mesh): 2.1 to 2.5 min each on 16 vCPUs (AMD EPYC).", "r²SCAN+rVV10 single point with Berry-phase polarisation, 2 runs (8 atoms, 7×7×7 k-mesh): 22 to 25 s each on 16 vCPUs (AMD EPYC).", "Together these used 2.8 vCPU-hours."]}}